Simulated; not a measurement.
{"material": "amorphous Si₅₇C₃₇H₆ at 2.329 g/cm³", "family": "covalent amorphous films", "design": {"base": "Si", "second": "H", "second_percent": 6, "third": "C", "third_percent": 37, "fourth": null, "fourth_percent": 0, "packing": 94}, "nominal_atomic_percent": {"C": 37.0, "H": 6.0, "Si": 57.0}, "method": "One cell of this glass, which learned potentials quenched from the melt and DFT then relaxed. One cell's values scatter about the glass's. Springs hindered gas molecules from forming while it was hot, and where there is Si they also hinder any O from bonding to C or H. The density is an input. So fast a quench leaves far more dangling bonds than a real film has, and the composition may really crystallise or unmix. VASP then calculated the cells in r²SCAN+rVV10 at one k-point, without spin. A cell counts as relaxed if no force is over 0.15 eV/Å. A learned potential proposes how the ions follow a strain or a field, and directions in which it slides are pinned. That can leave one cell's modulus a fifth too high. The moduli are Voigt's averages, an upper bound. Neighbours are counted within 0.4 Å of the sum of their covalent radii but not across four-membered rings, and their means are over the atoms other than hydrogen. The mean bond length averages each kind of bond's median, and leaves out bonds to hydrogen. The formation energy is from the elements' crystals and molecules, whose runs had their own cutoff and k-meshes, with no correction. The electrons' responses are plain r²SCAN's. The spectrum is of independent electrons on a finer mesh, with the empty bands raised by HSE06's shift. The index is at 633 nm, from ε∞ in a finite field, with that spectrum's dispersion. A defect's absorption can pull a cell's index below √ε∞.", "check_against_measurements": {"summary": "Against measurements on deposited films, at their measured densities, this method's mean error, and its root-mean-square error in a change, were: Young's modulus 15% high and 31% (9 cases, and 4 with no value); index 31% high and 76% (10 cases, and 7 with no value); dielectric constant κ 4% low and 23% (13 cases, and 1 with no value). Over amorphous materials of all sorts, they were 1% high and 2% for 50 bond lengths, and 1% high and 13% for 53 coordination numbers. The index did no better than predicting no change. No formation energy or thermal conductivity was compared.", "properties": {"Young's modulus": {"bar": "missed, with an error in a change of 31%, against a bar of 22% and 143% for predicting no change", "least_change_taken_as_resolved": "37%"}, "dielectric constant κ": {"bar": "missed, with an error in a change of 23%, against a bar of 15% and 40% for predicting no change", "least_change_taken_as_resolved": "27%"}, "mean bond length": {"bar": "missed, with an error in a change of 2.7% among films, against a bar of 2% and 22% for predicting no change", "least_change_taken_as_resolved": "4%"}, "mean coordination number": {"bar": "missed, with an error in a change of 13% (15% among films), against a bar of 10% and 69% for predicting no change", "least_change_taken_as_resolved": "17%"}}, "failed": {"refractive index": "an error in a change of 76%, against a bar of 3.5% and 18% for predicting no change"}}, "atoms_in_the_cell": {"C": 38, "H": 6, "Si": 59}, "density_g_per_cm3": 2.329, "youngs_modulus_gpa": 158.883, "mean_coordination": 3.856, "mean_bond_length_angstrom": 2.028, "formation_energy_ev_per_atom": 0.247, "pressure_gpa": -9.186, "bulk_modulus_gpa": 70.012, "shear_modulus_gpa": 70.817, "failures": [], "structure_from_the_learned_potential": {"cubic_cell_side_angstrom": 11.475, "positions_angstrom": {"C": [[9.56, 6.895, 1.211], [4.928, 10.581, 3.721], [6.156, 7.9, 4.931], [3.429, 5.099, 4.653], [7.561, 5.136, 2.963], [0.923, 4.34, 6.45], [3.829, 3.917, 7.069], [5.838, 5.325, 0.476], [10.294, 6.72, 9.442], [3.714, 4.135, 10.145], [4.146, 7.316, 11.244], [4.134, 1.978, 4.429], [0.88, 10.961, 0.132], [10.37, 2.018, 6.965], [9.41, 4.759, 7.623], [1.588, 7.972, 0.312], [1.555, 2.627, 0.518], [8.557, 4.438, 11.026], [10.701, 3.204, 10.073], [3.367, 7.797, 2.978], [10.1, 9.357, 11.238], [0.762, 6.497, 4.777], [10.519, 4.142, 1.646], [6.433, 8.076, 2.149], [6.493, 4.846, 8.686], [1.618, 2.316, 8.8], [1.386, 3.314, 3.504], [0.029, 9.168, 2.765], [1.94, 0.41, 2.931], [3.648, 10.153, 0.945], [0.558, 9.396, 8.729], [7.369, 7.165, 10.419], [10.023, 4.095, 4.564], [2.893, 5.203, 1.479], [9.217, 7.401, 4.261], [1.781, 1.397, 6.064], [10.491, 0.199, 9.102], [10.828, 1.23, 2.436]], "H": [[3.199, 0.865, 10.83], [1.727, 9.015, 4.902], [5.355, 2.442, 8.746], [2.213, 10.231, 5.873], [4.611, 8.637, 7.029], [5.858, 3.963, 5.084]], "Si": [[7.698, 9.522, 2.04], [2.082, 3.012, 7.192], [2.706, 10.921, 11.054], [5.851, 4.801, 2.231], [0.324, 9.279, 0.882], [4.715, 0.312, 5.232], [1.218, 6.247, 6.705], [2.248, 1.755, 4.252], [11.011, 3.092, 3.112], [5.364, 7.405, 6.65], [0.017, 0.689, 6.051], [6.799, 11.072, 3.586], [11.03, 5.949, 1.969], [6.964, 0.116, 6.014], [0.544, 7.445, 8.78], [2.411, 2.918, 10.273], [2.52, 3.436, 1.924], [0.179, 11.223, 3.523], [9.199, 1.218, 1.444], [1.456, 8.076, 3.807], [0.153, 3.825, 0.132], [3.725, 11.255, 2.368], [0.923, 0.972, 1.327], [3.798, 5.916, 3.004], [10.495, 5.998, 4.205], [8.86, 5.085, 1.362], [3.28, 8.388, 1.125], [5.993, 7.264, 0.312], [2.82, 11.339, 6.656], [7.019, 5.196, 10.517], [4.829, 3.847, 8.685], [9.7, 8.327, 2.65], [4.049, 5.364, 11.446], [2.407, 9.995, 8.845], [6.922, 6.758, 8.501], [2.637, 7.861, 10.128], [8.721, 10.632, 0.196], [7.372, 7.001, 3.618], [5.041, 8.65, 3.507], [8.443, 1.618, 7.363], [11.234, 10.41, 10.179], [1.598, 4.748, 4.693], [3.575, 5.761, 6.457], [7.719, 3.979, 7.347], [10.887, 10.426, 7.588], [7.291, 1.856, 2.943], [9.201, 6.657, 7.793], [1.396, 6.086, 0.707], [7.257, 9.321, 5.675], [9.343, 8.349, 6.011], [8.711, 0.665, 9.598], [9.33, 7.6, 10.903], [4.656, 2.184, 2.599], [4.425, 3.621, 5.294], [9.867, 4.802, 9.532], [11.3, 1.919, 8.797], [8.114, 3.884, 4.361], [9.129, 2.616, 10.961], [10.576, 3.809, 6.384]]}}, "structure_relaxed_by_dft": {"cubic_cell_side_angstrom": 11.475, "positions_angstrom": {"C": [[9.566, 6.911, 1.229], [4.891, 10.569, 3.728], [6.155, 7.903, 4.926], [3.443, 5.081, 4.64], [7.578, 5.147, 2.971], [0.932, 4.328, 6.446], [3.828, 3.908, 7.063], [5.842, 5.31, 0.46], [10.305, 6.722, 9.449], [3.724, 4.108, 10.149], [4.149, 7.316, 11.238], [4.14, 1.95, 4.425], [0.875, 10.976, 0.133], [10.373, 2.006, 6.963], [9.428, 4.766, 7.627], [1.588, 7.97, 0.318], [1.551, 2.635, 0.502], [8.571, 4.459, 11.029], [10.684, 3.183, 10.074], [3.376, 7.794, 2.975], [10.103, 9.355, 11.253], [0.783, 6.498, 4.777], [10.515, 4.148, 1.65], [6.439, 8.081, 2.159], [6.485, 4.846, 8.669], [1.624, 2.283, 8.801], [1.405, 3.314, 3.492], [0.033, 9.188, 2.778], [1.934, 0.417, 2.914], [3.645, 10.15, 0.928], [0.563, 9.386, 8.752], [7.375, 7.167, 10.421], [10.034, 4.105, 4.576], [2.894, 5.203, 1.467], [9.226, 7.421, 4.278], [1.783, 1.402, 6.056], [10.453, 0.18, 9.098], [10.814, 1.241, 2.441]], "H": [[3.226, 0.896, 10.865], [1.774, 9.005, 4.917], [5.366, 2.417, 8.735], [2.199, 10.237, 5.859], [4.569, 8.64, 7.002], [5.848, 3.938, 5.095]], "Si": [[7.69, 9.537, 2.047], [2.08, 2.998, 7.191], [2.706, 10.947, 11.038], [5.874, 4.874, 2.227], [0.328, 9.29, 0.886], [4.676, 0.282, 5.248], [1.224, 6.241, 6.709], [2.247, 1.751, 4.248], [11.015, 3.105, 3.118], [5.346, 7.405, 6.648], [0.02, 0.68, 6.043], [6.74, 11.111, 3.547], [11.033, 5.952, 1.985], [6.953, 0.093, 5.985], [0.556, 7.43, 8.798], [2.418, 2.883, 10.272], [2.51, 3.45, 1.898], [0.177, 11.221, 3.505], [9.19, 1.231, 1.436], [1.479, 8.072, 3.81], [0.153, 3.857, 0.128], [3.689, 11.225, 2.368], [0.909, 0.99, 1.314], [3.782, 5.915, 2.992], [10.515, 6.007, 4.209], [8.872, 5.103, 1.369], [3.271, 8.381, 1.125], [5.996, 7.276, 0.311], [2.799, 11.334, 6.677], [7.026, 5.198, 10.504], [4.824, 3.824, 8.675], [9.713, 8.338, 2.655], [4.053, 5.352, 11.435], [2.418, 10.0, 8.848], [6.913, 6.774, 8.505], [2.644, 7.868, 10.118], [8.725, 10.629, 0.208], [7.388, 7.015, 3.624], [5.036, 8.651, 3.502], [8.438, 1.635, 7.357], [11.228, 10.407, 10.179], [1.607, 4.737, 4.695], [3.572, 5.741, 6.443], [7.735, 3.987, 7.338], [10.931, 10.415, 7.58], [7.271, 1.904, 2.943], [9.208, 6.664, 7.798], [1.379, 6.086, 0.708], [7.245, 9.275, 5.75], [9.375, 8.362, 6.053], [8.67, 0.677, 9.589], [9.339, 7.592, 10.913], [4.668, 2.153, 2.579], [4.415, 3.591, 5.287], [9.881, 4.803, 9.536], [11.296, 1.9, 8.79], [8.121, 3.913, 4.391], [9.095, 2.623, 10.95], [10.585, 3.808, 6.391]]}}, "run_times": ["melt and quenches on learned NEPs in LAMMPS, and an anneal on PET-MAD-S 1.6, 6 runs (102 to 103 atoms): 2,154 to 3,937 s each on 4 vCPUs (Intel Xeon).", "r²SCAN+rVV10 relaxation in VASP, 5 runs (102 to 103 atoms): 386 to 682 s each on 16 vCPUs (AMD EPYC, Intel Xeon).", "r²SCAN response to a field in VASP, 2 runs (102 to 103 atoms): 1,143 to 1,739 s each on 16 vCPUs (Intel Xeon).", "r²SCAN+rVV10 force constants in VASP, 2 runs (102 to 103 atoms): 607 to 1,416 s each on 16 vCPUs (AMD EPYC).", "r²SCAN+rVV10 elastic constants in VASP, 5 runs (102 to 103 atoms): 638 to 1,100 s each on 16 vCPUs (AMD EPYC, Intel Xeon).", "HSE06 levels in VASP, 3 runs (102 to 103 atoms): 93 to 717 s each on 16 vCPUs (AMD EPYC).", "r²SCAN optical spectrum in VASP, 3 runs (102 to 103 atoms): 290 to 540 s each on 16 vCPUs (AMD EPYC, Intel Xeon).", "r²SCAN response to a field in VASP, with no result: 100 s on 16 vCPUs (Intel Xeon)."]}